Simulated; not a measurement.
{"formula": "K2Mg5In3", "space_group": "I4/mmm", "property": "relaxed structure and formation energy", "method": {"name": "r²SCAN", "program": "dft", "known_error": "On alloys and other crystals with few anions or none in our tests, it missed measured formation enthalpies by 0.05 eV per atom and volumes by 1.5% on average. Its competing phases and elements may have used any of our builds. Put on one zero, their energies agreed within 0.13 meV per atom in nine of ten, but about one magnetic run in fifty ended in another state."}, "notes": ["A learned potential took the relaxation's first steps, and DFT finished it. No distortion of lower symmetry was looked for, except any that an order of spins or orbitals brings, so the crystal may be unstable against one.", "The hull is built from a list of measured and predicted phases of these elements, in the same method. Most of those were relaxed by a learned potential and then loosely by DFT, which in a few left the potential's cell as it was.", "The states at the Fermi level are averaged over about 0.1 eV.", "A label such as Mg1 counts that element's sites, in the structure's order.", "The formation energy is relative to bcc K, hcp Mg and tetragonal In.", "Our list of phases has no other structure of this formula, so none was compared."], "values": {"formation_energy_eV_per_atom": -0.144, "energy_above_hull_meV_per_atom": 8, "cohesive_energy_eV_per_atom": 1.89, "band_gap_eV": 0.0, "states_at_fermi_level_per_eV_per_atom": 0.31, "unenhanced_sommerfeld_coefficient_mJ_per_K2_per_mol_of_atoms": 0.74, "density_g_per_cm3": 3.12, "volume_Å3_per_atom": 28.96, "magnetic_order": "none", "dimensions_of_bonding": 3, "is_polar": false, "nearest_neighbours_Å": {"Mg–In": 2.98, "Mg–Mg": 3.11, "K–In": 3.61}, "neighbours": {"K": "5 In (4 at 3.61 and 1 at 3.97 Å), 4 Mg at 3.96 Å and 4 K at 4.24 Å", "Mg1": "8 Mg at 3.11 Å and 4 In at 3.34 Å", "Mg2": "4 In (2 at 2.98 and 2 at 3.11 Å), 6 Mg (2 at 3.11 and 4 at 3.34 Å) and 2 K at 3.96 Å", "In1": "12 Mg (8 at 3.11 and 4 at 3.34 Å) [cuboctahedron]", "In2": "4 Mg at 2.98 Å and 5 K (4 at 3.61 and 1 at 3.97 Å) [1 more Mg at 3.83 Å]"}, "lowest_mixture_of_other_formulas": [{"formula": "K3Mg20In14", "space_group": "Pm-3m", "share_of_atoms": 0.793, "formation_energy_eV_per_atom": -0.192, "structure_is_from": "the Materials Project"}, {"formula": "K", "share_of_atoms": 0.136}, {"formula": "Mg", "share_of_atoms": 0.071}], "energy_above_that_mixture_meV_per_atom": 8}, "structure": {"cell": {"a": 4.721, "c": 25.989}, "sites": [["K", "4e", 0, 0, 0.3002], ["Mg", "2a", 0, 0, 0], ["Mg", "8g", 0, 0.5, 0.0777], ["In", "2b", 0, 0, 0.5], ["In", "4e", 0, 0, 0.1474]], "relaxed_in": "r²SCAN", "before_relaxation": {"source": "a calculated one, made by putting other elements into a structure from the Materials Project or the Crystallography Open Database and relaxing it with the learned potential PET-OMat", "space_group": "I4/mmm", "cell": {"a": 4.944, "c": 24.506}, "sites": [["K", "4e", 0, 0, 0.3036], ["Mg", "2a", 0, 0, 0], ["Mg", "8g", 0, 0.5, 0.0769], ["In", "2b", 0, 0, 0.5], ["In", "4e", 0, 0, 0.1449]]}}, "notes_on_the_results": {"notes": ["No moments survive from a start with parallel spins."]}, "run_times": {"relaxation_and_ground_state": ["The learned potential PET-MAD, first guess at the structure, which DFT may not use (10 atoms): 17 s on 4 vCPUs (AMD EPYC).", "r²SCAN single point, 3 runs (10 atoms): from 8 s (128 k-points, light settings) to 23 s (128 k-points, spin-polarised, light settings) on 4 vCPUs (Intel Xeon), summing to 44 s.", "r²SCAN single point (10 atoms, 324 k-points): 7 s on 16 vCPUs (Intel Xeon).", "r²SCAN relaxation, 2 runs (10 atoms, 128 k-points): 25 s (2 steps) and 79 s (8 steps) on 4 vCPUs (AMD EPYC 7R43).", "r²SCAN single point with band energies (10 atoms, 144 k-points, bands at 87 k-points): 21 s on 4 vCPUs (Intel Xeon Platinum 8488C).", "Together these used 14 vCPU-minutes."]}}